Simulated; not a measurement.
{"material": "amorphous Sb₂₅In₁₀Te₄₉Se₁₆", "family": "selector and phase-change alloys", "design": {"base": "Te", "second": "In", "second_percent": 10, "third": "Se", "third_percent": 16, "fourth": "Sb", "fourth_percent": 25}, "nominal_atomic_percent": {"In": 10.0, "Sb": 25.0, "Se": 16.0, "Te": 49.0}, "method": "A learned potential (a NEP) cooled 6 melts of about 100 atoms (starting temperature 1200 K) at 0.7 to 6.3 K/ps, under 0.3 GPa, and another, PET-MAD, annealed them. r²SCAN+rVV10 then relaxed each glass's atoms and volume at 0 K. The melts were cooled under a load, which was chosen to bring six trial glasses near their measured densities. So fast a quench leaves more disorder than a real glass has, and the composition may really crystallise or unmix. The cells were relaxed in r²SCAN+rVV10 at one k-point, without spin, first by VASP and then more tightly by our DFT code, which moved a cell's atoms by up to 1.17 Å. The density, the neighbours, the spectrum and HSE06's levels are our DFT code's, of the cells as it left them. The moduli, the formation energy and any dielectric constant are VASP's, of the cells as VASP had left them. A cell counts as relaxed if no force is over 0.15 eV/Å. A learned potential proposes how the ions follow a strain or a field, and directions in which it slides are pinned. That can leave one cell's modulus a fifth too high. The moduli are Voigt's averages, an upper bound. Neighbours are counted within 0.4 Å of the sum of their covalent radii but not across four-membered rings, and their means are over the atoms. The mean bond length averages each kind of bond's median. The formation energy is from the elements' crystals and molecules, whose runs had their own cutoff and k-meshes, with no correction. The electrons' responses are plain r²SCAN's. The spectrum is our DFT code's, of independent electrons on a 2×2×2 mesh, with the empty bands raised by HSE06's shift. Tauc's line is fitted where α is 100,000 to 400,000 per cm. The index is at 1550 nm, from that spectrum alone. The index leaves out the defects' absorption, below the Tauc gap or under 0.25 eV in r²SCAN. From that cut up to the foot of the range of Tauc's fit, or to 0.2 eV above the cut if that is higher, ε₂ is capped by a curve of Tauc's form, (1 − cut/E)², which is scaled to meet the spectrum there, so that ε₂ falls to zero with no step. That shape is a choice. The index's standard error holds the cut and the cap still. A nearly gapless cell's index can be a fifth from the others'. In plain r²SCAN the mean gap of the cells is 0.57 eV at Γ, but 0.44 eV on the spectrum's mesh, so a gap at Γ can overstate a cell's band gap.", "check_against_measurements": {"summary": "Against measurements on chalcogenide films and glasses, this method's mean error, and its root-mean-square error in a change, were: density 3% low and 4% (32 cases, and 1 with no value); Young's modulus 14% low and 20% (32 cases); index 7% high and 11% (18 cases); dielectric constant κ 4% high and 24% (8 cases, and 2 with no value); Tauc gap 22% low and 29% (27 cases). Over amorphous materials of all sorts, they were 1% high and 2% for 50 bond lengths, and 1% high and 13% for 53 coordination numbers. Between like materials the Tauc gap did no better than predicting no change. There were too few cases to judge dielectric constant κ. No formation energy or thermal conductivity was compared. The check didn't have the cap on the spectrum, or our DFT code's relaxation, spectra and levels, so the errors with those are untested.", "properties": {"density": {"bar": "met", "least_change_taken_as_resolved": "10%"}, "Young's modulus": {"bar": "missed, with an error in a change of 20%, against a bar of 13% and 44% for predicting no change", "least_change_taken_as_resolved": "22%"}, "refractive index": {"bar": "missed, with an error in a change of 11%, against a bar of 3.5% and 22% for predicting no change", "least_change_taken_as_resolved": "13%"}, "mean bond length": {"bar": "missed, with an error in a change of 2.7% among films, against a bar of 2% and 22% for predicting no change", "least_change_taken_as_resolved": "4%"}, "mean coordination number": {"bar": "missed, with an error in a change of 13% (15% among films), against a bar of 10% and 69% for predicting no change", "least_change_taken_as_resolved": "17%"}}, "failed": {"Tauc gap, between like materials": "an error in a change of 29%, against a bar of 9% and 24% for predicting no change"}}, "density_g_per_cm3": {"mean": 5.713, "standard_error": 0.028, "cells": 6}, "youngs_modulus_gpa": null, "refractive_index": {"mean": 4.064, "standard_error": 0.039, "cells": 6}, "tauc_gap_ev": {"mean": 0.879, "standard_error": 0.042, "cells": 6}, "mean_coordination": {"mean": 2.813, "standard_error": 0.032, "cells": 6}, "mean_bond_length_angstrom": {"mean": 2.817, "standard_error": 0.004, "cells": 6}, "formation_energy_ev_per_atom": {"mean": -0.122, "standard_error": 0.001, "cells": 6}, "reuss_lower_bound_on_youngs_modulus_gpa": null, "neighbours": {"In": {"Se": {"number": 1.6, "median_distance_angstrom": 2.676}, "Te": {"number": 2.867, "median_distance_angstrom": 2.872}}, "Sb": {"Sb": {"number": 0.04, "median_distance_angstrom": 2.91}, "Se": {"number": 0.833, "median_distance_angstrom": 2.647}, "Te": {"number": 2.4, "median_distance_angstrom": 2.888}}, "Se": {"In": {"number": 1.0, "median_distance_angstrom": 2.676}, "Sb": {"number": 1.302, "median_distance_angstrom": 2.647}, "Te": {"number": 0.104, "median_distance_angstrom": 2.662}}, "Te": {"In": {"number": 0.585, "median_distance_angstrom": 2.872}, "Sb": {"number": 1.224, "median_distance_angstrom": 2.888}, "Se": {"number": 0.034, "median_distance_angstrom": 2.662}, "Te": {"number": 0.531, "median_distance_angstrom": 2.828}}}, "spectrum": {"note": "Near and below the gap it includes the defect states that so fast a quench leaves. There one cell's transition can dominate, and so coarse a mesh can exaggerate it. Points that those lowest transitions dominate are left out.", "photon_energy_ev": [0.9, 1.4, 1.9, 2.4, 2.9, 3.4, 3.9], "epsilon_2": [1.549, 6.822, 13.492, 17.719, 18.229, 15.894, 13.019]}, "each_cells_hse06_gap_between_levels_at_gamma_ev": [1.075, 0.788, 0.425, 0.942, 1.105, 0.586], "hse06_shift_of_the_spectrum_ev": 0.299, "each_cells_refractive_index": [3.979, 4.079, 4.201, 4.005, 4.143, 3.97], "notes_on_the_results": {"why_null": "Values of youngs_modulus_gpa and reuss_lower_bound_on_youngs_modulus_gpa that aren't known to be sound are left out.", "remarks": ["4 of the 6 melts showed Bragg peaks at first, and ended amorphous only when cooled again, faster.", "Cell 1 gave no response to a field. As VASP had left it, its gap in r²SCAN is under 0.25 eV, which is too narrow for a finite field.", "Cell 3 gave no response to a field. As VASP had left it, its gap in r²SCAN is under 0.25 eV, which is too narrow for a finite field.", "Cell 4 gave no response to a field. As VASP had left it, its gap in r²SCAN is under 0.25 eV, which is too narrow for a finite field.", "Cell 4 gave no elastic constants. They came out unstable, which this method's noise can cause.", "HSE06's highest filled and lowest empty levels at Γ may be a defect's.", "HSE06's shift is how much further apart it puts the six levels on each side of the gap, on average, than r²SCAN does.", "Tauc's line is fitted to the cells' mean r²SCAN spectrum of independent electrons, raised by HSE06's shift, where α is 100,000 to 400,000 cm⁻¹.", "The cells that have a spectrum have a mean density of 5.713 g/cm³.", "The index depends on the place and the shape of its cut. With a linear ramp from 0.2 eV below the cut to 0.2 eV above it, in place of the cap, it would be 4.127."]}, "run_times": ["melt and quench on a learned NEP in LAMMPS, and an anneal on PET-MAD-S 1.6, 6 runs (98 to 102 atoms): 945 to 1,541 s each on 4 vCPUs (AMD EPYC).", "r²SCAN+rVV10 relaxation in our DFT code, 6 runs (98 to 102 atoms): 111 to 250 s each on 8 vCPUs (AMD EPYC, Intel Xeon).", "r²SCAN optical spectrum and HSE06 levels in our DFT code, 6 runs (98 to 102 atoms): 133 to 241 s each on 16 vCPUs (AMD EPYC, Intel Xeon)."]}